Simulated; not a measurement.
{"formula": "BaFeO3", "space_group": "Pm-3m", "property": "optical response and colour of a metal", "method": {"name": "r²SCAN+U (U = 2.5 eV on Fe)", "program": "dft", "known_error": "In our tests on 21 metals, its reflectance near 633 nm missed the measured one by 4 percentage points in the median, but by 19 to 28 in copper, TiN and AuAl₂, and in an earlier test by 38 in VN."}, "notes": ["The spectrum is that of independent particles, without local fields or spin–orbit coupling. The free electrons' damping isn't calculated, but taken as 0.1 eV. The transitions between bands are smeared by 0.1 eV, and their lifetimes, which would smooth peaks and dips, are left out.", "A reflectance is a flat surface's at normal incidence, and the colour is that of its mirror reflection in daylight. They and ε are means over polarisations. The film is free-standing and has that mean ε, and the sunlight is AM1.5G. The sphere is far smaller than the wavelength, and a value for a range is a mean over photon energy. The dip is the lowest clear local minimum from 390 to 750 nm, and its place is only rough.", "These are the figures of the magnetic order that is given, and can change much with that order. The plasma energy and colour can be far off if the moments are false.", "The lowest plasmon is taken as the first energy at which ε₁ rises through zero with an ε₂ under 2, or under 5 if that zero is sharp. The strongest peak of energy loss can lie far higher.", "The remaining notes are on the crystal's structure and ground state.", "r²SCAN+U can choose the wrong magnetic order, or give one to a crystal that really has none."], "caution": "The crystal's structure or ground state is in some doubt; see the notes after the results.", "structure": {"cell": {"a": 3.962}, "sites": [["Ba", "1a", 0, 0, 0], ["Fe", "1b", 0.5, 0.5, 0.5], ["O", "3c", 0, 0.5, 0.5]], "relaxed_in": "r²SCAN+U (U = 2.5 eV on Fe)", "starting_structure": "a calculated one from the Materials Project"}, "values": {"unscreened_plasma_energy_of_free_electrons_eV": 3.13, "lowest_plasmon_eV": 3.89, "interband_onset_eV": null, "width_of_clear_window_above_plasmon_eV": 0.0, "reflectance_percent": {"450 nm": 37, "550 nm": 23, "633 nm": 29, "650 nm": 30}, "permittivity_at_633_nm": {"ε1": 1.9, "ε2": 6.2}, "dip_in_reflectance": {"wavelength_nm": 560, "reflectance_percent": 23}, "interband_ε2": {"0.5 eV": 7.4, "0.75 eV": 7.8, "1 eV": 8.8, "1.25 eV": 5.2, "1.5 eV": 6.4, "2 eV": 5.7, "3 eV": 8.2, "5 eV": 0.46}, "colour_CIELAB": {"L*": 57, "a*": 11, "b*": -16, "C*": 19}, "sunlight_absorbed_by_an_opaque_piece_percent": 64, "daylight_through_a_10_nm_film_percent": 59, "absorption_of_a_small_sphere_in_water_um2_per_um3": {"400 to 700 nm": 20, "700 to 1350 nm": 14}, "mean_interband_ε2_from_800_to_2500_nm": 7.1}, "ground_state": {"method": "r²SCAN+U", "program": "dft", "energy_above_hull_meV_per_atom": 48, "magnetic_order": "ferromagnetic"}, "notes_on_the_results": {"notes": ["The mean ε₁ first rises through zero at 1.23 eV, but with an ε₂ of 5.8 that is too damped to count as a plasmon. The lowest zero that is sharp, or has little loss, is the plasmon at 3.89 eV.", "Up to 8 eV, the mean ε₂ of the transitions between bands has local peaks of 9.1 at 0.9 eV, 6.9 at 1.7 eV, 10 at 2.8 eV and 3.8 at 5.8 eV. It is already over 1 at 0.3 eV, the lowest energy that is looked at, so no onset is given. But it falls under 1 higher up. Counting only energies below 5 eV, it stays there longest from 4.51 eV, and that stretch ends at 5.29 eV. It is over 1 at the plasmon, so no clear window, in which it would stay under 1, opens there.", "Between 0.5 and 5 eV, a small sphere of it in water absorbs with its most prominent peak at 3.49 eV, where its cross-section for each volume is 98 μm² per μm³ and ε is −1.9 + 2.9i. The sphere's plasmon needs ε₁ near −3.5 and a small ε₂.", "The remaining notes are on the crystal's structure and ground state.", "The crystal lies 48 meV per atom above another structure of this formula, in space group R3m.", "The Fe ions lie on a symmetry axis and, by a rough count from the net moment, may have their d level partly filled, and no run started from a Jahn–Teller distortion that alternates from ion to ion. So r²SCAN+U could have missed a gap that needs such a distortion, or an order of the orbitals or charges.", "The crystal comes out as a metal with its U, which suits insulators: a U favours moments, and an order of charges or orbitals that would open a gap can be missed."]}, "run_times": {"this_property": ["r²SCAN+U single point with independent-particle optics (5 atoms, 1,372 k-points, 31 empty bands, spin-polarised): 7.8 min on 4 vCPUs (AMD EPYC)."]}}